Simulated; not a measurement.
{"formula": "Sr6PtN", "space_group": "C2/m", "property": "plasma frequency and Fermi velocity", "method": {"name": "r²SCAN+rVV10", "program": "The DFT code and BoltzTraP2 26.3.1", "known_error": "In our tests on 28 metals, its plasma frequencies missed the measured ones by 13% in the median and were mostly too high, most of all in the magnets Fe and FeSn, at 1.7 and 2.6 times the measured."}, "notes": ["BoltzTraP2 interpolated the bands from 1528 irreducible k-points. The sums over the Fermi surface are at 300 K, without spin–orbit coupling. The plasma frequency is Drude's, unscreened. All electrons are taken to have one mean free path λ, which isn't calculated. Correlations that make electrons heavier are left out.", "These are the figures of the magnetic order that is given, and can change much with that order."], "caution": "The crystal's structure or ground state is in some doubt; see the notes after the results.", "structure": {"cell": {"a": 7.153, "b": 12.642, "c": 7.029, "beta": 107.44}, "sites": [["Sr", "4i", 0.2595, 0, 0.7203], ["Sr", "8j", 0.2163, 0.3539, 0.7365], ["Pt", "2a", 0, 0, 0], ["N", "2d", 0, 0.5, 0.5]], "relaxed_in": "r²SCAN+rVV10", "starting_structure": "a calculated one from the Alexandria database"}, "values": {"plasma_frequency_eV": 2.13, "rms_fermi_velocity_1e5_m_per_s": 3.25, "resistivity_times_mean_free_path_1e-16_ohm_m2": 37.8, "lowest_plasma_frequency_eV": 1.69, "highest_plasma_frequency_eV": 2.51, "resistivity_times_mean_free_path_along_best_axis_1e-16_ohm_m2": 28.9, "resistivity_times_mean_free_path_along_worst_axis_1e-16_ohm_m2": 53.5, "spin_polarisation_of_current_percent": 12}, "ground_state": {"method": "r²SCAN+rVV10", "program": "dft", "energy_above_hull_meV_per_atom": 71, "magnetic_order": "ferromagnetic", "kind_of_order_is_decided_in_this_method": false}, "notes_on_the_results": {"notes": ["The plasma frequency is 2.51 eV normal to the ab plane, 2.11 along a and 1.69 along b, with a root mean square of 2.13.", "The resistivity times λ is 28.9 × 10⁻¹⁶ Ω m² at 3° from the normal to the ab plane, 38.2 at 3° from a and 53.5 along b, with a harmonic mean of 37.8.", "The mean plasma frequency is 1.59 eV for the majority spin and 1.42 eV for the minority spin, which add in squares. In these sums the two spins have 0.39 and 0.24 states per eV and atom, with root-mean-square velocities of 3.09 and 3.49 × 10⁵ m/s. With one relaxation time, the current's spin polarisation is 12%, in favour of the majority spin.", "The remaining notes are on the crystal's structure and ground state.", "The magnetic order is undecided, since no order with opposed spins was tried. DFT often gives a metal weak moments that the real one lacks, so this one's may not be real."]}, "run_times": {"this_property": ["r²SCAN+rVV10 single point with band energies, 8 runs (8 atoms, 288 k-points, spin-polarised): from 23 s (bands at 84 k-points) to 80 s (bands at 764 k-points) on 16 vCPUs, summing to 5.6 min.", "BoltzTraP2, band interpolation and Boltzmann transport, 4 runs (8 atoms, 9 bands): from 3 s (84 irreducible k-points) to 10 s (1,528 irreducible k-points) on 4 vCPUs (Intel Xeon), summing to 20 s.", "Together these used 91 vCPU-minutes."]}}